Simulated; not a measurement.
{"formula": "ErH3", "space_group": "Fm-3m", "property": "relaxed structure and formation energy", "method": {"name": "r²SCAN", "program": "our DFT code", "known_error": "On compounds of trivalent lanthanides with 4f in the core in our tests, it missed measured volumes by 1.5% and five formation enthalpies by 0.1 eV per atom on average. Its competing phases and elements may have used any of our builds. Put on one zero, their energies agreed within 0.13 meV per atom in nine of ten, but about one magnetic run in fifty ended in another state."}, "notes": ["A learned potential took the relaxation's first steps, and DFT finished it. No distortion of lower symmetry was looked for, except any that an order of spins or orbitals brings, so the crystal may be unstable against one.", "The hull is built from a list of measured and predicted phases of these elements, in the same method. Most of those were relaxed by a learned potential and then loosely by DFT, which in a few left the potential's cell as it was.", "The states at the Fermi level are averaged over about 0.1 eV.", "The formation energy leaves out zero-point energy, which matters with so much hydrogen.", "A label such as H1 counts that element's sites, in the structure's order.", "The relaxed crystal is itself among the listed phases, one from the Materials Project.", "Er is calculated as trivalent, with its 4f electrons held in the core, so their moment and levels are left out. Its PAW file is pslibrary's, regenerated with an added f projector that was set by agreement with VASP.", "Holding 4f in the core leaves false steps in formation energy from one lanthanide to the next. The energy above the hull mostly cancels these steps. A frozen 4f shell overstates the lanthanides' contraction."], "structure": {"cell": {"a": 5.067}, "sites": [["Er", "4a", 0, 0, 0], ["H", "4b", 0.5, 0.5, 0.5], ["H", "8c", 0.25, 0.25, 0.25]], "relaxed_in": "r²SCAN", "before_relaxation": {"source": "a calculated one from the Open Quantum Materials Database", "space_group": "Fm-3m", "cell": {"a": 5.042}, "sites": [["Er", "4a", 0, 0, 0], ["H", "4b", 0.5, 0.5, 0.5], ["H", "8c", 0.25, 0.25, 0.25]]}}, "values": {"formation_energy_eV_per_atom": -0.637, "energy_above_hull_meV_per_atom": 91, "band_gap_eV": 0.0, "states_at_fermi_level_per_eV_per_atom": 0.06, "unenhanced_sommerfeld_coefficient_mJ_per_K2_per_mol_of_atoms": 0.15, "density_g_per_cm3": 8.69, "volume_Å3_per_atom": 8.13, "magnetic_order_without_4f_moments": "none", "dimensions_of_bonding": 3, "is_polar": false, "nearest_neighbours_Å": {"Er–H": 2.19, "H–H": 2.19}, "neighbours": {"Er": "14 H (8 at 2.19 and 6 at 2.53 Å) and 12 Er at 3.58 Å", "H1": "8 H at 2.19 Å and 6 Er at 2.53 Å", "H2": "4 Er at 2.19 Å"}, "lowest_mixture_of_other_formulas": [{"formula": "Er2H5", "space_group": "I4_1/amd", "share_of_atoms": 0.875, "formation_energy_eV_per_atom": -0.741, "structure_is_by_analogy": true}, {"formula": "H2", "share_of_atoms": 0.125}], "energy_above_that_mixture_meV_per_atom": 12}, "measured": ["Measured on ErH3 (hexagonal, P-3c1): density 7.6 g/cm³ (approximate).", "Measured on ErH3 (P-3c1): formation enthalpy -58 kcal/mol (298 K)."], "repeats": [{"of": "relaxation and ground state", "report": ["VASP relaxed ErH₃ again in r²SCAN, from our DFT code's structure but with its own starting spins, with VASP's own PAW files and energies of the elements. Our DFT code's values are in brackets.", "It has space group Fm-3m, with a = 5.064 Å (5.067 Å).", "Formation energy: −0.631 eV per atom (−0.637).", "Volume: 8.11 Å³ per atom (8.13).", "Gap: 0.00 eV (0.00).", "VASP holds the 4f electrons of Er in the core too. The f projector that our DFT code uses there was set by agreement with VASP, so this repeat isn't wholly independent."], "run_times": {"this_calculation": ["The learned potential PET-OMat, finite-difference Hessian to precondition DFT's relaxation, 2 runs (4 atoms): 15 to 16 s each on 4 vCPUs (AMD EPYC)."]}}], "notes_on_the_results": {"notes": ["Through its 14 H, Er shares faces with 12 Er, and corners with 6 Er.", "The formation energy is relative to hcp Er (taken without spin, though weak 5d moments would lower that metal by about 20 meV per atom in r²SCAN with 4f frozen) and H₂ molecules.", "The crystal lies 91 meV per atom above another structure of this formula, one from the Materials Project in space group P-3c1. That structure has a formation energy of −0.728 eV per atom and 9.1 Å³ per atom, and is listed with 24 atoms in its primitive cell. On its own mesh of k-points, that structure's gap is 0.1 eV in r²SCAN (a full calculation, which looks between those k-points, may find it up to 1 eV narrower, or closed). The Materials Project or the COD lists a sample in that space group.", "No moments survive from a start with parallel spins.", "It has no gap, as the valence and conduction bands overlap, by at least 0.30 eV."]}, "run_times": {"relaxation_and_ground_state": ["Our DFT code, r²SCAN single point, 3 runs (4 atoms): from 4 s (10×10×10 k-mesh, light settings) to 7 s (7×7×7 k-mesh, spin-polarised) on 4 vCPUs (AMD EPYC), summing to 16 s.", "Our DFT code, r²SCAN relaxation, 2 runs (4 atoms): 8 s (11×11×11 k-mesh, 6 steps) and 11 s (19×19×19 k-mesh, 4 steps) on 4 vCPUs (AMD EPYC).", "Our DFT code, r²SCAN single point with band energies, 4 runs (4 atoms, 11×11×11 k-mesh): from 5 s (bands at 16 k-points) to 7 s (bands at 625 k-points) on 4 vCPUs (AMD EPYC), summing to 23 s.", "Together these used 3.9 vCPU-minutes."]}}